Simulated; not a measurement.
{"formula": "SrZrN2", "space_group": "P4/nmm", "property": "large polarons", "method": {"name": "r²SCAN, by Fröhlich's model and Feynman's solution of it, from the band masses, the Born charges and the vibrations at Γ", "program": "dft", "known_error": "In our tests on six simple semiconductors and halides, the electrons' coupling lay within 20% of the value that follows from measurements in five (listed by Devreese, arXiv:cond-mat/0004497) and was half of it in CuCl (whose measured phonon we took from memory), and holes, edges of d or f bands and compounds of Pb, Bi or Po weren't tested."}, "notes": ["Masses are in electron masses, at the polar phonons' energy from each band edge, and α is the Fröhlich coupling. The model leaves out short-range forces, which can trap a carrier whatever its α.", "The remaining notes are on the crystal's structure and ground state.", "The gap in r²SCAN is typically 20 to 30% too narrow, by our tests."], "caution": "Some of these results are doubtful; see the notes after them.", "structure": {"origin_choice": 2, "cell": {"a": 4.056, "c": 8.275}, "sites": [["Sr", "2c", 0.25, 0.25, 0.3579], ["Zr", "2c", 0.25, 0.25, 0.9052], ["N", "2a", 0.75, 0.25, 0], ["N", "2c", 0.25, 0.25, 0.6626]], "relaxed_in": "r²SCAN", "starting_structure": "a calculated one from the Materials Project"}, "values": {"electron_frohlich_coupling": 1.46, "electron_polaron_binding_meV": 75, "electron_polaron_mass_m_e": 0.59, "hole_frohlich_coupling": 1.95, "hole_polaron_binding_meV": 100, "hole_polaron_mass_m_e": 1.1, "mean_longitudinal_polar_phonon_meV": 49}, "ground_state": {"method": "r²SCAN", "program": "dft", "energy_above_hull_meV_per_atom": 0, "magnetic_order": "none"}, "notes_on_the_results": {"notes": ["ε∞ is 6.24 and ε₀ is 26.7, and 1/ε∞ − 1/ε₀, as a mean over directions, is 0.121. The longitudinal polar modes that screen most lie between 14 and 92 meV. One mean stands for them only roughly.", "Electrons, at Γ: the conductivity mass is 0.39, and α uses ⟨√m⟩² = 0.51. Summed over the polar modes, α is 1.46, and with a mean phonon of 50 meV the length √(ħ/2mω) is 12.2 Å. The polaron is bound by 74.8 meV, and its mass is 0.59. With the band's anisotropy, the coupling is taken to add to the polaron's mass as α = 2.19 would in a round band. By direction and band, the masses run from about 0.24 to 6.6 or more, so one mass stands for them only roughly. At 0.38 Å⁻¹ from this edge the band is still within 0.01 eV of it, where even the heaviest fitted mass would put it 0.08 eV away. So the band is flatter along that way than the model takes it to be, or has another valley there, and these carriers' values are rough.", "Holes, at Γ: the conductivity mass is 0.69, and α uses ⟨√m⟩² = 0.86, over 2 bands. Summed over the polar modes, α is 1.95, and with a mean phonon of 50 meV the length √(ħ/2mω) is 9.4 Å. The polaron is bound by 99.8 meV, and its mass is 1.1. With the band's anisotropy, the coupling is taken to add to the polaron's mass as α = 2.52 would in a round band. The bands' mixing, which is left out, would make the polaron heavier. By direction and band, the masses run from about 0.27 to 3.7 or more, so one mass stands for them only roughly."]}, "run_times": {"this_property": ["r²SCAN DFPT Γ-point phonons, permittivity and Born charges with their ground state (8 atoms, 100 k-points, further k-points of its own for the field's response): 29 s on 16 vCPUs (Intel Xeon).", "r²SCAN single point with band energies (8 atoms, 64 k-points, bands at 49 k-points): 8 s on 4 vCPUs (Intel Xeon).", "Together these used 8.3 vCPU-minutes."]}}